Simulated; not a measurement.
{"formula": "Rb2Te2Se3", "space_group": "C2/m", "property": "optical response and colour of a metal", "method": {"name": "r²SCAN+rVV10", "program": "dft", "known_error": "In our tests on 21 metals, its reflectance near 633 nm missed the measured one by 4 percentage points in the median, but by 19 to 28 in copper, TiN and AuAl₂, and in an earlier test by 38 in VN."}, "notes": ["The spectrum is that of independent particles, without local fields or spin–orbit coupling. The free electrons' damping isn't calculated, but taken as 0.1 eV. The transitions between bands are smeared by 0.1 eV, and their lifetimes, which would smooth peaks and dips, are left out.", "The lowest plasmon is taken as the first energy at which ε₁ rises through zero with an ε₂ under 2, or under 5 if that zero is sharp. The strongest peak of energy loss can lie far higher."], "caution": "Some of these results are doubtful; see the notes after them.", "structure": {"cell": {"a": 13.796, "b": 5.204, "c": 7.176, "beta": 103.32}, "sites": [["Rb", "4i", 0.3577, 0, 0.7843], ["Te", "4i", 0.0829, 0, 0.6873], ["Se", "2a", 0, 0, 0], ["Se", "4i", 0.3546, 0, 0.2971]], "relaxed_in": "r²SCAN+rVV10", "starting_structure": "a calculated one from the Alexandria database"}, "values": {"unscreened_plasma_energy_of_free_electrons_eV": 3.12, "least_unscreened_plasma_energy_over_polarisations_eV": 0.38, "polarisation_of_plasmon_and_onset": "in the direction in which the crystal conducts best", "lowest_plasmon_eV": 2.97, "interband_onset_eV": 0.31, "width_of_clear_window_above_plasmon_eV": 0.0, "reflectance_percent": {"450 nm": 30, "550 nm": 51, "633 nm": 46, "650 nm": 45}, "permittivity_at_633_nm": {"ε1": 2.6, "ε2": 6.2}, "dip_in_reflectance": {"wavelength_nm": 390, "reflectance_percent": 15}, "interband_ε2": {"0.5 eV": 3.4, "0.75 eV": 9.9, "1 eV": 16, "1.25 eV": 15, "1.5 eV": 7.0, "2 eV": 6.1, "3 eV": 2.6, "5 eV": 3.3}, "colour_CIELAB": {"L*": 75, "a*": -12, "b*": 21, "C*": 24}, "sunlight_absorbed_by_an_opaque_piece_percent": 58, "daylight_through_a_10_nm_film_percent": 43, "width_of_hyperbolic_range_eV": 0.89, "absorption_of_a_small_sphere_in_water_um2_per_um3": {"400 to 700 nm": 27, "700 to 1350 nm": 4.1}, "mean_interband_ε2_from_800_to_2500_nm": 11}, "ground_state": {"method": "r²SCAN+rVV10", "program": "dft", "energy_above_hull_meV_per_atom": 91, "magnetic_order": "none"}, "notes_on_the_results": {"notes": ["A reflectance is a flat surface's at normal incidence, and the colour is that of its mirror reflection in daylight. They and ε are means over polarisations. The film is free-standing, and the sunlight is AM1.5G. The sphere is far smaller than the wavelength, and a value for a range is a mean over photon energy. The dip is the lowest clear local minimum from 390 to 750 nm, and its place is only rough.", "The crystal is so anisotropic that the film is calculated from the whole tensor of ε, and not from its mean. The film's value is the daylight that passes through flat grains which are much wider than the wavelength, averaged over all their orientations, for unpolarised light that falls face on. A single crystal 10 nm thick would pass 32 to 54%, depending on its orientation. A film whose grains are far smaller than its thickness would pass 43%, by Bruggeman's effective medium. We haven't tested either model of the grains against a measured film, and grains of a size between them can give a value outside both.", "The free electrons' plasma energy is 3.12 eV (5.3 along b, 0.9 nearly perpendicular to the ab plane and 0.4 at 6° from a). The plasmon is given for light polarised in the direction in which the crystal conducts best. With the transitions between bands, the lowest plasmon lies at 2.97 eV, where that polarisation's ε₁ rises through zero and ε₂, with the free electrons' part, is 1.9.", "Up to 8 eV, the mean ε₂ of the transitions between bands has local peaks of 16 at 1.1 eV, 9.4 at 2.3 eV, 6.4 at 3.7 eV and 4.1 at 6.3 eV. For light polarised in the direction in which the crystal conducts best, the ε₂ of the transitions between bands first reaches 1 at 0.31 eV. It is over 1 at the plasmon, so no clear window, in which it would stay under 1, opens there.", "At 633 nm, by axis, ε is −11 + 6.9i along b, 8.5 + 2.6i at 32° from a and 11 + 9.0i at 18° from c. Depending on the polarisation, the reflectance runs from 25 to 75%, a contrast of 50 points.", "Between 0.5 and 5 eV, a small sphere of it in water absorbs with its most prominent peak at 2.64 eV, where its cross-section for each volume is 50 μm² per μm³ and ε is −3.1 + 2.9i for the polarisation that absorbs most. By 5 eV that cross-section has risen further, to 81. The sphere's plasmon needs ε₁ near −3.5 and a small ε₂.", "From 1.39 eV to 2.28 eV the crystal is hyperbolic: ε₁ is negative for one polarisation and positive for another, and in both larger in size than ε₂. The loss matters least at 1.60 eV, where ε is −19 + 11i along b and 6.1 + 1.4i at 33° from a. Its lower end is set by the negative ε₁, and just beyond it ε is −26 + 27i along b. Its upper end is set by the positive ε₁, and just beyond it ε is 12 + 12i at 25° from a. The next widest such range is from 0.30 to 0.72 eV.", "Its free electrons move almost only along one direction. Such a metal often opens a gap by a Peierls distortion, which needs a larger cell or less symmetry than the relaxation allows.", "The remaining notes are on the crystal's structure and ground state.", "Started from a learned potential's guess instead, DFT relaxes the crystal into another form, with space group C2/m and 35.08 Å³ per atom, which is 19 meV per atom lower.", "Another structure of this formula, one from Alexandria in space group C2/m too but with its atoms arranged differently, lies 19 meV per atom below the crystal."]}, "run_times": {"this_property": ["r²SCAN+rVV10 single point with independent-particle optics (7 atoms, 240 k-points, 120-point k-mesh for the optics, 117 bands, k·p interpolation between the k-points): 38 s on 16 vCPUs (Intel Xeon)."]}}